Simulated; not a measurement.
{"formula": "Sc4BiAsSe2", "space_group": "P2/m", "property": "Bader charges", "method": {"name": "r²SCAN, with Bader's analysis of the density", "program": "our DFT code", "known_error": "In our tests on over 100 crystals, our DFT code's and VASP's mean charges of an element differed by 0.01 e in the median, and by about 0.3 e at most, in perchlorates, where our DFT code's match a calculation with all the electrons."}, "notes": ["Sites are numbered by element in the order of the structure's list, and are given only where an element's atoms differ by 0.05 e or more.", "A Bader charge is not an oxidation state: in a salt it's usually smaller, and in an alloy it also counts how the atoms share the space.", "Our own script averages the atoms' charges, and gives any maximum of the density on a bond between two like atoms of a non-metal or metalloid to those atoms.", "Electrons between the atoms, as in an electride, count as an atom's unless the density has a maximum there.", "The values leave out spin–orbit coupling."], "values": {"mean_charges_e": {"Sc": 1.6, "Bi": -1.52, "As": -1.86, "Se": -1.52}, "charges_of_unlike_sites_e": {"Se1": -1.46, "Se2": -1.58}, "mean_basin_volumes_Å3": {"Sc": 11.8, "Bi": 36.8, "As": 31.4, "Se": 30.8}}, "structure": {"cell": {"a": 6.847, "b": 3.949, "c": 6.926, "beta": 109.27}, "sites": [["Sc", "2m", 0.2449, 0, 0.7314], ["Sc", "2n", 0.2592, 0.5, 0.2728], ["Bi", "1a", 0, 0, 0], ["As", "1f", 0, 0.5, 0.5], ["Se", "1e", 0.5, 0.5, 0], ["Se", "1g", 0.5, 0, 0.5]], "relaxed_in": "r²SCAN", "starting_structure": "a calculated one from the Alexandria database"}, "ground_state": {"method": "r²SCAN", "program": "our DFT code", "energy_above_hull_meV_per_atom": 60, "magnetic_order": "none"}, "run_times": {"this_property": ["Our DFT code, r²SCAN single point with Bader charges (8 atoms, 490 k-points): 11 s on 16 vCPUs (AMD EPYC)."]}}